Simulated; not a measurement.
{"formula": "SrS2", "space_group": "I4/mcm", "property": "Bader charges", "method": {"name": "r²SCAN, with Bader's analysis of the density", "program": "our DFT code", "known_error": "In our tests on over 100 crystals, our DFT code's and VASP's mean charges of an element differed by 0.01 e in the median, and by about 0.3 e at most, in perchlorates, where our DFT code's match a calculation with all the electrons."}, "notes": ["A Bader charge is not an oxidation state: in a salt it's usually smaller, and in an alloy it also counts how the atoms share the space.", "Our own script averages the atoms' charges, and gives any maximum of the density on a bond between two like atoms of a non-metal or metalloid to those atoms.", "The remaining notes are on the crystal's structure and ground state.", "The measured crystal that matches it was made under high pressure, and may be only metastable at normal pressure.", "The gap in r²SCAN is typically 20 to 30% too narrow, by our tests."], "caution": "The crystal's structure or ground state is in some doubt; see the notes after the results.", "values": {"mean_charges_e": {"Sr": 1.53, "S": -0.77}, "mean_basin_volumes_Å3": {"Sr": 18.5, "S": 26.8}}, "structure": {"cell": {"a": 6.128, "c": 7.682}, "sites": [["Sr", "4a", 0, 0, 0.25], ["S", "8h", 0.1219, 0.6219, 0]], "relaxed_in": "r²SCAN", "starting_structure": "a measured one from the Crystallography Open Database"}, "ground_state": {"method": "r²SCAN", "program": "our DFT code", "energy_above_hull_meV_per_atom": 22, "magnetic_order": "none"}, "notes_on_the_results": {"notes": ["The remaining notes are on the crystal's structure and ground state.", "Only estimates put some other structures of this formula higher, so one may still be lower. They rest partly on a stored DFT result in ABINIT's r²SCAN, shifted by a fit to the scale of our DFT code's r²SCAN, and partly on a structure that a learned potential relaxed, and DFT didn't."]}, "run_times": {"this_property": ["Our DFT code, r²SCAN single point with Bader charges (6 atoms, 7×7×7 k-mesh): 3 s on 4 vCPUs (AMD EPYC)."]}}